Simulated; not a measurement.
{"formula": "MgTe", "space_group": "Cmcm", "property": "relaxed structure and formation energy", "method": {"name": "r²SCAN+rVV10", "program": "dft", "known_error": "On layered crystals in our tests, it missed measured formation enthalpies by 0.08 eV per atom and volumes by 1.9% on average. Its competing phases and elements may have used any of our builds. Put on one zero, their energies agreed within 0.13 meV per atom in nine of ten, but about one magnetic run in fifty ended in another state."}, "notes": ["A learned potential took the relaxation's first steps, and DFT finished it. No distortion of lower symmetry was looked for, except any that an order of spins or orbitals brings, so the crystal may be unstable against one.", "The values with spin–orbit coupling rest on a further run, with no atom moved. All the others leave it out.", "The hull is built from a list of measured and predicted phases of these elements, in the same method. Most of those were relaxed by a learned potential and then loosely by DFT, which in a few left the potential's cell as it was.", "The formation energy is relative to hcp Mg and trigonal Te.", "The gap in r²SCAN+rVV10 is typically 20 to 30% too narrow, by our tests.", "With spin–orbit coupling a gap in r²SCAN+rVV10 is usually too narrow, so it needn't be nearer the real one than the gap without."], "values": {"formation_energy_eV_per_atom": -0.896, "energy_above_hull_meV_per_atom": 133, "cohesive_energy_eV_per_atom": 3.06, "band_gap_eV": 2.91, "gap_is_direct": false, "least_direct_gap_eV": 3.01, "density_g_per_cm3": 3.43, "volume_Å3_per_atom": 36.75, "magnetic_order": "none", "formation_energy_with_spin_orbit_eV_per_atom": -0.887, "band_gap_with_spin_orbit_eV": 2.8, "least_direct_gap_with_spin_orbit_eV": 2.88, "dimensions_of_bonding": 2, "is_polar": false, "nearest_neighbours_Å": {"Mg–Te": 2.82}, "neighbours": {"Mg": "4 Te at 2.82 Å [MgTe₄ tetrahedron]", "Te": "4 Mg at 2.82 Å"}, "shortest_distances_of_other_pairs_Å": {"Mg–Mg": 3.31}, "lowest_mixture_of_other_formulas": [{"formula": "MgTe2", "space_group": "Pa-3", "share_of_atoms": 0.75, "formation_energy_eV_per_atom": -0.716, "structure_is_from": "the Materials Project"}, {"formula": "Mg", "share_of_atoms": 0.25}], "energy_above_that_mixture_meV_per_atom": -359}, "measured": ["Measured on MgTe (phase not stated): band gap 3.5 eV (approximate).", "Measured on MgTe (F-43m): band gap 3.6 eV.", "Measured on MgTe (phase not stated): band gap 3.49 eV.", "Measured on MgTe (phase not stated): cohesive energy 132 kcal/mol (four-coordinate structure).", "Measured on MgTe (phase not stated): cohesive energy 571 kJ/mol (heats of formation).", "Measured on MgTe (wurtzite, P63mc): density 3.85 g/cm³.", "Measured on MgTe (wurtzite, P63mc): formation enthalpy -209.3 kJ/mol, or -1.085 eV/atom (298 K).", "Measured on MgTe (wurtzite (B4), P63mc): formation enthalpy -208 kJ/mol (298 K).", "Measured on MgTe (phase not stated): formation enthalpy -50 kcal/mol (298 K).", "Measured on MgTe (P63mc): volume 33.00 Å³/atom (diffraction)."], "structure": {"cell": {"a": 4.657, "b": 13.435, "c": 4.7}, "sites": [["Mg", "4c", 0, 0.2489, 0.25], ["Te", "4c", 0, 0.8677, 0.25]], "relaxed_in": "r²SCAN+rVV10", "before_relaxation": {"source": "a calculated one from the Open Quantum Materials Database", "space_group": "Cmcm", "cell": {"a": 4.695, "b": 14.221, "c": 4.718}, "sites": [["Mg", "4c", 0, 0.2495, 0.25], ["Te", "4c", 0, 0.863, 0.25]]}}, "notes_on_the_results": {"notes": ["Through its 4 Te, Mg shares edges with 4 Mg, and corners with 4 Mg (Mg–Te–Mg 111 to 113°).", "The strongest bonds, judged by their lengths, form layers, and the shortest contact between those is Te–Te at 4.26 Å.", "The crystal lies 133 meV per atom above another structure of this formula, a measured one (COD 1538744) in space group P6_3mc. That structure has a formation energy of −1.029 eV per atom and 33.2 Å³ per atom, and is listed with 4 atoms in its primitive cell. On its own mesh of k-points, that structure's gap is 3.2 eV in r²SCAN+rVV10.", "No moments survive from a start with parallel spins.", "The band gap is indirect, from a point near k = (0.22, 0, 0) to Γ. At their nearest, the two edges' k-points lie 0.29 Å⁻¹ apart. The least direct gap lies at a point near k = (0.11, 0, 0). Here k is in the reciprocal axes of the conventional cell."]}, "run_times": {"relaxation_and_ground_state": ["The learned potential PET-MAD, first guess at the structure, which DFT may not use (4 atoms): 8 s on 4 vCPUs (Intel Xeon).", "r²SCAN+rVV10 single point, 2 runs (4 atoms): 5 s (75 k-points, spin-polarised) and 5 s (36 k-points) on 4 vCPUs.", "r²SCAN+rVV10 relaxation, 2 runs (4 atoms): 14 s (75 k-points, 7 steps) and 15 s (270 k-points, 4 steps) on 4 vCPUs (Intel Xeon).", "r²SCAN+rVV10 single point with band energies, 4 runs (4 atoms, 75 k-points): from 6 s (bands at 93 k-points) to 7 s (bands at 7 k-points) on 4 vCPUs, summing to 26 s.", "r²SCAN+rVV10+SOC single point with band energies (4 atoms, 36 k-points, bands at 13 k-points): 9 s on 4 vCPUs (Intel Xeon).", "r²SCAN+rVV10+SOC single point with band energies (4 atoms, 36 k-points, with a search for the band edges over many further k-points): 6 s on 16 vCPUs (Intel Xeon).", "Together these used 7.1 vCPU-minutes."]}}